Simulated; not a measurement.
{"material": "amorphous SiO₂/largely crystalline HfO₂ with an oxide layer of 75% La and 25% Mg", "family": "dipole layers between amorphous silica and largely crystalline hafnia", "design": {"dopant": "La", "codopant": "Mg", "share": 25}, "added_cations_1e14_per_cm2": {"La": 5.44, "Mg": 1.81}, "method": "Learned potentials made this structure. NEP89 quenched the two films, and PET-MAD relaxed them, and then, with every mass set to 25 u, melted the middle of the stack at 5000 K, held it at 3200 K for 4.5 ps, cooled it to 1400 K in 9 ps and then to 100 K, and relaxed it. r²SCAN at 500 eV (PAW, Γ point, dipole correction) then relaxed it for up to 12 steps, towards 0.12 eV/Å. Atoms tagged 0 stayed where the potentials put them, and those tagged 2 moved as one body. The undoped stacks' and crystalline oxides' values were calculated beforehand in the DFT code, with the same PAW files. A threshold shift is the vacuum step of a blank, which is the same stack with a layer of HfO₂, less this stack's.", "check_against_measurements": "This method missed its check: for six elements, differences between mean shifts were 0.32 V off, where 0.25 was allowed and predicting no change gives 0.44. That supports a large change's direction, and not its size. The other quantities are unchecked.", "limits": "There is no silicon channel, gate metal or fixed charge, and the layer was put at the interface by hand. The potentials have no explicit long-range electrostatics. PET-MAD's energies favour large dipoles more than r²SCAN's do, so it probably exaggerates differences between layers. The slab's free faces can set its gap. The melt's height is fixed by an assumed volume for each oxide, which the added thickness mostly repeats.", "note": "This is one small glass. Its step scatters from glass to glass by 0.6 to 1.2 V, depending on the layer, so only the mean of many is a prediction. A state's shares are as the DFT code divides it among the atoms, and another division would give other shares.", "zero_of_the_shifts": "The blank only adds HfO₂ to HfO₂, which should shift nothing, yet its vacuum step lies 0.26 ± 0.05 V from that of the stack with no layer, for an unknown cause. So the zero of these shifts is unsure by about that much, and those from the blank were mostly more negative than the measured ones.", "threshold_shift_of_all_cells_V": {"mean": -0.544, "standard_error": 0.069, "cells": 126, "mean_from_the_stack_with_no_layer": -0.279}, "r2SCAN": {"vacuum_step_hafnia_less_silica_eV": -0.903, "slab_gap_eV": 4.365, "highest_filled_state_shares": {"O": 0.95, "Si": 0.0, "Hf": 0.04, "Mg": 0.0, "La": 0.01}, "lowest_empty_state_shares": {"O": 0.48, "Si": 0.02, "Hf": 0.29, "Mg": 0.02, "La": 0.2}, "threshold_shift_V": -1.483, "largest_force_left_eV_per_angstrom": 0.558, "dopants": {"La": {"effective_coordination_number": 5.36, "oxygen_bond_angstrom": 2.431, "share_of_its_oxygens_on_Si": 0.46, "share_of_its_oxygens_on_Hf": 0.64}, "Mg": {"effective_coordination_number": 4.0, "oxygen_bond_angstrom": 2.047, "share_of_its_oxygens_on_Si": 0.38, "share_of_its_oxygens_on_Hf": 0.5}}, "Si_O_Si_bridges": 42, "oxygens_on_one_Si": 12, "O_O_bonds": 0}, "structure_from_the_learned_potentials": {"cell_angstrom": [10.5, 10.5, 29.0], "elements": "O Si Si Si O O O Si O O O Si Si O Si O Si Si Si O Si O O Si O O O Si Si O O O O O Si O O Si O O Si O O O O Si O O Si O O O O Si O Si O O O Si Si O O Si O O O O O O O O Hf O O Hf O O O O Hf O O Hf Hf O Hf O O O Hf O Hf O O O O O Hf O Hf O O O Hf O O Hf O O Hf Hf O O Hf O O O O Hf Hf O O O O Hf O Hf O O Hf O O O Hf O O O Hf O Hf O O Hf Mg La O O Mg O La O O O La O La O La O O O La", "tags": "1110001111100100011011100101100111000101100000110010101100000111001000012121221112122112221111122121211122121111212222112211112222121122222211211111111111111111111", "positions_angstrom": [[0.379, 2.028, 16.498], [4.156, 6.451, 14.009], [6.574, 7.178, 9.136], [1.159, 3.825, 5.887], [6.919, 7.622, 5.902], [6.469, 1.469, 6.124], [10.314, 3.896, 9.713], [9.764, 2.575, 10.473], [8.508, 10.379, 13.409], [8.116, 7.982, 12.033], [1.653, 9.942, 10.31], [8.874, 3.632, 6.212], [10.361, 4.846, 8.387], [2.585, 3.081, 13.674], [3.841, 4.795, 5.69], [1.033, 4.197, 7.473], [7.846, 0.888, 6.801], [7.409, 1.078, 9.91], [3.219, 10.24, 10.072], [4.77, 3.497, 5.291], [8.417, 6.483, 11.414], [10.129, 1.092, 9.955], [2.602, 0.611, 15.553], [8.081, 8.376, 6.786], [1.217, 0.791, 8.123], [10.021, 6.431, 11.291], [1.856, 8.238, 7.304], [2.312, 9.915, 16.551], [0.53, 10.447, 9.284], [8.982, 2.022, 6.505], [10.392, 9.069, 8.756], [8.079, 5.291, 12.505], [5.681, 7.837, 10.327], [6.129, 9.522, 12.472], [2.26, 1.358, 7.021], [3.602, 4.779, 7.29], [3.718, 9.927, 8.514], [4.609, 2.303, 10.707], [2.317, 4.683, 5.098], [8.116, 2.492, 10.438], [4.151, 3.507, 13.506], [7.567, 8.204, 8.346], [1.594, 2.268, 5.872], [10.159, 4.002, 5.26], [4.715, 6.122, 5.369], [6.066, 3.047, 6.174], [4.598, 7.508, 12.866], [5.853, 1.458, 10.118], [0.318, 7.854, 7.78], [0.245, 6.421, 8.553], [7.879, 10.354, 10.826], [8.157, 9.908, 6.245], [4.21, 5.073, 13.12], [4.162, 3.597, 8.232], [10.12, 2.682, 12.025], [5.128, 8.496, 11.722], [7.372, 3.883, 5.65], [3.384, 2.216, 7.833], [7.768, 0.681, 8.387], [3.17, 9.232, 7.138], [5.41, 7.195, 6.379], [4.236, 3.658, 9.852], [7.578, 6.209, 10.006], [7.748, 9.559, 12.262], [5.585, 6.609, 7.894], [2.811, 0.039, 6.244], [3.364, 1.298, 10.54], [9.612, 7.793, 6.659], [8.996, 4.578, 7.535], [4.389, 8.449, 6.447], [5.712, 3.369, 7.746], [3.882, 9.347, 11.202], [4.226, 0.048, 23.473], [4.284, 8.713, 19.52], [5.698, 0.049, 22.088], [3.32, 0.088, 19.74], [2.933, 8.805, 23.846], [8.218, 7.047, 21.894], [7.75, 8.757, 16.13], [7.059, 8.829, 20.18], [0.455, 1.812, 18.617], [8.221, 3.548, 21.895], [9.489, 1.853, 19.968], [4.226, 3.548, 23.476], [6.81, 5.301, 22.38], [10.35, 7.106, 15.007], [0.606, 5.319, 18.605], [5.693, 7.049, 22.086], [0.127, 1.798, 23.896], [0.126, 8.799, 23.899], [5.847, 1.805, 18.632], [7.091, 5.277, 20.283], [8.365, 3.662, 19.792], [4.495, 3.248, 17.906], [4.293, 5.482, 19.321], [2.972, 0.049, 21.888], [5.374, 8.797, 23.901], [1.794, 8.85, 20.223], [9.478, 3.548, 23.476], [1.889, 7.088, 18.241], [1.559, 5.303, 22.374], [4.365, 1.881, 20.099], [9.566, 5.401, 19.926], [1.866, 5.316, 20.245], [1.563, 1.8, 22.373], [0.442, 7.051, 22.083], [4.963, 6.402, 15.39], [6.813, 1.798, 22.381], [3.264, 8.614, 16.45], [7.025, 1.76, 20.292], [1.552, 7.117, 16.058], [8.2, 7.026, 19.727], [5.698, 3.549, 22.089], [7.205, 0.308, 18.079], [1.562, 8.801, 22.372], [0.447, 0.05, 22.083], [0.124, 5.3, 23.899], [5.371, 5.3, 23.902], [1.024, 5.187, 16.55], [3.388, 3.689, 19.732], [9.476, 7.049, 23.476], [8.224, 0.042, 21.896], [7.196, 3.313, 18.164], [1.977, 0.002, 18.114], [2.53, 6.654, 14.344], [8.35, 0.003, 19.773], [2.97, 3.551, 21.892], [9.48, 0.046, 23.475], [8.184, 5.301, 23.85], [8.187, 1.801, 23.851], [0.457, 8.794, 18.67], [2.93, 5.304, 23.845], [10.197, 3.851, 14.268], [7.076, 6.914, 18.046], [6.811, 8.799, 22.379], [2.966, 7.058, 21.89], [0.445, 3.551, 22.084], [2.934, 1.801, 23.845], [4.223, 7.05, 23.474], [5.374, 1.798, 23.902], [3.227, 7.087, 19.828], [1.779, 1.576, 20.182], [8.184, 8.798, 23.852], [9.479, 3.619, 16.131], [0.825, 2.487, 13.459], [5.996, 5.037, 17.058], [8.2, 5.149, 16.054], [9.848, 3.649, 18.213], [8.69, 7.038, 16.34], [9.879, 0.019, 18.267], [7.903, 3.163, 13.193], [9.516, 8.722, 20.005], [0.82, 9.115, 16.436], [4.538, 0.367, 18.041], [8.981, 10.486, 15.779], [4.886, 3.254, 14.913], [0.371, 5.83, 13.213], [4.93, 2.728, 12.252], [2.827, 2.776, 16.23], [9.887, 7.102, 18.003], [8.235, 2.296, 15.311], [1.881, 3.482, 18.428], [5.79, 8.88, 17.495]]}, "structure_after_r2SCAN": {"cell_angstrom": [10.5, 10.5, 29.0], "elements": "O Si Si Si O O O Si O O O Si Si O Si O Si Si Si O Si O O Si O O O Si Si O O O O O Si O O Si O O Si O O O O Si O O Si O O O O Si O Si O O O Si Si O O Si O O O O O O O O Hf O O Hf O O O O Hf O O Hf Hf O Hf O O O Hf O Hf O O O O O Hf O Hf O O O Hf O O Hf O O Hf Hf O O Hf O O O O Hf Hf O O O O Hf O Hf O O Hf O O O Hf O O O Hf O Hf O O Hf Mg La O O Mg O La O O O La O La O La O O O La", "tags": "1110001111100100011011100101100111000101100000110010101100000111001000012121221112122112221111122121211122121111212222112211112222121122222211211111111111111111111", "positions_angstrom": [[-0.03, 1.904, 16.166], [3.931, 6.425, 13.845], [6.573, 7.166, 9.119], [1.159, 3.825, 5.887], [6.919, 7.622, 5.902], [6.469, 1.469, 6.124], [10.317, 3.828, 9.668], [9.851, 2.498, 10.485], [8.556, 10.4, 13.202], [8.25, 7.954, 11.86], [1.699, 9.878, 10.291], [8.874, 3.632, 6.212], [10.361, 4.846, 8.387], [2.383, 3.116, 13.631], [3.841, 4.795, 5.69], [1.033, 4.197, 7.473], [7.846, 0.888, 6.801], [7.378, 1.08, 9.896], [3.239, 10.279, 10.054], [4.77, 3.497, 5.291], [8.476, 6.437, 11.294], [10.11, 0.996, 9.965], [1.692, 0.511, 14.802], [8.081, 8.376, 6.786], [1.217, 0.791, 8.123], [10.06, 6.284, 11.087], [1.856, 8.238, 7.304], [1.69, 9.842, 15.925], [0.564, 10.416, 9.289], [8.982, 2.022, 6.505], [10.392, 9.069, 8.756], [8.113, 5.248, 12.361], [5.647, 7.785, 10.306], [6.198, 9.262, 12.565], [2.26, 1.358, 7.021], [3.602, 4.779, 7.29], [3.718, 9.927, 8.514], [4.543, 2.33, 10.681], [2.317, 4.683, 5.098], [8.184, 2.417, 10.479], [3.962, 3.477, 13.468], [7.567, 8.204, 8.346], [1.594, 2.268, 5.872], [10.159, 4.002, 5.26], [4.715, 6.122, 5.369], [6.066, 3.047, 6.174], [4.329, 7.491, 12.703], [5.846, 1.564, 10.118], [0.318, 7.854, 7.78], [0.245, 6.421, 8.553], [7.686, 10.275, 10.742], [8.157, 9.908, 6.245], [4.226, 5.018, 13.053], [4.162, 3.597, 8.232], [10.374, 2.627, 11.968], [5.104, 8.456, 11.693], [7.372, 3.883, 5.65], [3.384, 2.216, 7.833], [7.768, 0.681, 8.387], [3.17, 9.232, 7.138], [5.41, 7.195, 6.379], [4.214, 3.707, 9.845], [7.572, 6.168, 9.925], [7.77, 9.469, 12.163], [5.585, 6.609, 7.894], [2.811, 0.039, 6.244], [3.292, 1.359, 10.43], [9.612, 7.793, 6.659], [8.996, 4.578, 7.535], [4.389, 8.449, 6.447], [5.712, 3.369, 7.746], [4.054, 9.551, 11.193], [3.894, -0.064, 23.049], [3.921, 8.689, 18.906], [5.366, -0.062, 21.664], [2.951, 0.013, 19.242], [2.602, 8.694, 23.421], [7.887, 6.936, 21.469], [7.376, 8.635, 15.596], [6.722, 8.727, 19.83], [0.114, 1.704, 18.248], [7.89, 3.437, 21.471], [9.136, 1.728, 19.594], [3.894, 3.437, 23.051], [6.478, 5.19, 21.955], [10.088, 6.856, 14.485], [0.267, 5.266, 18.242], [5.362, 6.938, 21.662], [-0.205, 1.687, 23.472], [-0.205, 8.688, 23.474], [5.578, 1.695, 18.194], [6.736, 5.151, 19.82], [8.07, 3.564, 19.409], [4.294, 3.245, 17.646], [3.97, 5.473, 18.916], [2.641, -0.062, 21.463], [5.042, 8.686, 23.477], [1.472, 8.778, 19.773], [9.146, 3.437, 23.052], [1.552, 7.011, 17.815], [1.228, 5.192, 21.95], [4.026, 1.716, 19.636], [9.219, 5.345, 19.542], [1.572, 5.231, 19.828], [1.232, 1.689, 21.948], [0.11, 6.94, 21.659], [4.695, 6.567, 15.251], [6.482, 1.687, 21.957], [2.746, 8.64, 15.785], [6.675, 1.628, 19.874], [1.137, 6.972, 15.627], [7.816, 6.954, 19.295], [5.366, 3.438, 21.664], [6.843, 0.135, 17.656], [1.23, 8.69, 21.947], [0.115, -0.061, 21.658], [-0.207, 5.189, 23.474], [5.04, 5.188, 23.477], [0.542, 5.076, 16.222], [3.121, 3.652, 19.346], [9.144, 6.938, 23.051], [7.892, -0.069, 21.471], [6.993, 3.145, 17.731], [1.629, -0.025, 17.519], [2.298, 6.384, 14.078], [7.995, -0.129, 19.378], [2.639, 3.44, 21.467], [9.149, -0.065, 23.05], [7.853, 5.19, 23.425], [7.855, 1.69, 23.426], [0.085, 8.665, 18.255], [2.599, 5.193, 23.421], [9.878, 3.583, 14.088], [6.636, 6.948, 17.664], [6.48, 8.688, 21.954], [2.635, 6.947, 21.465], [0.114, 3.44, 21.659], [2.603, 1.69, 23.42], [3.891, 6.939, 23.05], [5.043, 1.687, 23.477], [2.899, 7.059, 19.39], [1.422, 1.381, 19.765], [7.853, 8.687, 23.427], [9.128, 3.556, 15.91], [0.697, 2.006, 13.71], [5.726, 4.982, 16.789], [7.852, 5.08, 15.697], [9.605, 3.553, 17.951], [8.419, 6.958, 15.735], [9.542, -0.091, 17.93], [7.714, 3.122, 13.012], [9.175, 8.595, 19.611], [0.274, 8.957, 16.041], [4.129, 0.504, 17.332], [8.567, 10.478, 15.562], [4.671, 3.181, 14.883], [0.378, 5.26, 12.842], [4.778, 2.67, 12.254], [2.768, 2.337, 16.092], [9.504, 7.005, 17.591], [7.831, 2.235, 15.088], [1.658, 3.327, 18.04], [5.35, 8.738, 16.755]]}, "run_times": ["melt and quench of 2 cells with the learned potential PET-MAD, 64 runs (163 atoms): 2,056 to 5,463 s each on 4 vCPUs (AMD EPYC, Intel Xeon).", "r²SCAN relaxation, 126 runs (163 atoms): 130 to 1,142 s each on 16 vCPUs (AMD EPYC, Intel Xeon).", "HSE06 single point, 4 runs (163 atoms): 418 to 1,018 s each on 16 vCPUs (AMD EPYC, Intel Xeon)."]}